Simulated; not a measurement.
{"material": "amorphous Sb₄₈In₂₀Se₃₂", "family": "infrared chalcogenide glasses", "design": {"base": "Sb", "second": "In", "second_percent": 20, "third": "Se", "third_percent": 32, "fourth": null, "fourth_percent": 0}, "nominal_atomic_percent": {"In": 20.0, "Sb": 48.0, "Se": 32.0}, "method": "One cell of this glass, which learned potentials quenched from the melt and DFT then relaxed. One cell's values scatter about the glass's. The melts were cooled under a load, which was chosen to bring six trial glasses near their measured densities. So fast a quench leaves more disorder than a real glass has, and the composition may really crystallise or unmix. VASP then calculated the cells in r²SCAN+rVV10 at one k-point, without spin. A cell counts as relaxed if no force is over 0.15 eV/Å. A learned potential proposes how the ions follow a strain or a field, and directions in which it slides are pinned. That can leave one cell's modulus a fifth too high. The moduli are Voigt's averages, an upper bound. Neighbours are counted within 0.4 Å of the sum of their covalent radii but not across four-membered rings, and their means are over the atoms. The mean bond length averages each kind of bond's median. The formation energy is from the elements' crystals and molecules, whose runs had their own cutoff and k-meshes, with no correction. The electrons' responses are plain r²SCAN's. The spectrum is of independent electrons on a finer mesh, with the empty bands raised by HSE06's shift. Tauc's line is fitted where α is 100,000 to 400,000 per cm. The index is at 1550 nm, from that spectrum alone. The index leaves out the defects' absorption, below the Tauc gap or under 0.25 eV in r²SCAN. A nearly gapless cell's index can be a fifth from the others'.", "check_against_measurements": {"summary": "Against measurements on chalcogenide films and glasses, this method's mean error, and its root-mean-square error in a change, were: density 3% low and 4% (32 cases, and 1 with no value); Young's modulus 14% low and 20% (32 cases); index 7% high and 11% (18 cases); dielectric constant κ 4% high and 24% (8 cases, and 2 with no value); Tauc gap 22% low and 29% (27 cases). Over amorphous materials of all sorts, they were 1% high and 2% for 50 bond lengths, and 1% high and 13% for 53 coordination numbers. Between like materials the Tauc gap did no better than predicting no change. There were too few cases to judge dielectric constant κ. No formation energy or thermal conductivity was compared.", "properties": {"density": {"bar": "met", "least_change_taken_as_resolved": "10%"}, "Young's modulus": {"bar": "missed, with an error in a change of 20%, against a bar of 13% and 44% for predicting no change", "least_change_taken_as_resolved": "22%"}, "refractive index": {"bar": "missed, with an error in a change of 11%, against a bar of 3.5% and 22% for predicting no change", "least_change_taken_as_resolved": "13%"}, "mean bond length": {"bar": "missed, with an error in a change of 2.7% among films, against a bar of 2% and 22% for predicting no change", "least_change_taken_as_resolved": "4%"}, "mean coordination number": {"bar": "missed, with an error in a change of 13% (15% among films), against a bar of 10% and 69% for predicting no change", "least_change_taken_as_resolved": "17%"}}, "failed": {"Tauc gap, between like materials": "an error in a change of 29%, against a bar of 9% and 24% for predicting no change"}}, "atoms_in_the_cell": {"In": 20, "Sb": 48, "Se": 32}, "density_g_per_cm3": 5.948, "youngs_modulus_gpa": 39.021, "mean_coordination": 3.36, "mean_bond_length_angstrom": 2.81, "formation_energy_ev_per_atom": -0.185, "bulk_modulus_gpa": 27.775, "shear_modulus_gpa": 15.413, "failures": [], "structure_from_the_learned_potential": {"cubic_cell_side_angstrom": 14.226, "positions_angstrom": {"In": [[13.362, 4.891, 1.31], [8.808, 7.125, 5.833], [11.913, 7.637, 13.617], [9.871, 0.95, 13.932], [13.78, 10.789, 10.804], [3.444, 0.119, 11.909], [10.343, 10.518, 1.909], [10.545, 5.997, 9.675], [2.602, 8.729, 1.408], [3.276, 10.066, 10.433], [0.937, 12.538, 8.124], [6.3, 9.397, 7.654], [14.085, 7.525, 8.8], [13.283, 7.597, 4.007], [10.508, 10.068, 8.586], [8.831, 6.732, 1.319], [8.468, 1.344, 3.77], [7.081, 5.627, 8.438], [1.742, 12.885, 1.371], [13.13, 0.684, 10.92]], "Sb": [[5.782, 1.584, 13.12], [10.408, 3.561, 3.31], [12.767, 10.115, 0.374], [2.38, 4.7, 7.033], [2.152, 3.118, 1.451], [4.332, 9.09, 4.738], [9.437, 3.922, 0.566], [6.356, 10.116, 0.739], [2.51, 12.526, 4.385], [6.361, 5.1, 11.107], [10.198, 13.41, 2.38], [2.224, 5.974, 12.458], [1.401, 1.072, 13.841], [5.585, 13.712, 9.477], [8.699, 10.497, 13.372], [10.74, 13.333, 5.286], [7.106, 2.498, 1.437], [12.41, 4.693, 5.667], [5.874, 5.832, 0.321], [9.45, 12.389, 9.964], [4.144, 11.557, 12.716], [6.598, 2.11, 10.105], [5.835, 3.408, 3.901], [0.327, 2.973, 11.886], [2.148, 1.997, 9.847], [3.697, 1.552, 3.293], [9.339, 1.959, 10.895], [6.314, 2.824, 7.261], [5.016, 12.634, 5.895], [14.102, 3.365, 7.75], [9.303, 9.943, 5.966], [4.494, 14.145, 1.065], [13.9, 1.356, 3.495], [10.792, 2.181, 8.389], [9.121, 4.703, 11.773], [11.553, 11.413, 12.372], [13.201, 11.896, 5.037], [6.621, 8.104, 11.224], [7.745, 12.861, 7.716], [4.266, 7.895, 13.414], [4.211, 0.824, 7.295], [8.583, 1.213, 6.757], [3.966, 3.883, 13.641], [7.065, 12.903, 1.473], [1.744, 9.991, 5.62], [7.07, 11.109, 11.145], [13.203, 13.038, 2.394], [5.647, 6.218, 3.174]], "Se": [[13.364, 10.601, 8.167], [0.96, 13.13, 10.672], [12.194, 13.799, 13.163], [4.116, 10.692, 2.694], [11.97, 1.431, 5.269], [1.982, 7.227, 7.31], [1.774, 10.919, 13.848], [12.548, 2.37, 1.505], [11.601, 6.773, 2.137], [0.605, 9.475, 3.12], [0.179, 5.119, 3.977], [13.334, 5.022, 9.594], [11.903, 14.057, 8.768], [12.367, 7.211, 6.439], [3.386, 4.257, 9.438], [6.142, 6.806, 6.352], [1.08, 8.685, 11.043], [0.902, 14.05, 6.053], [8.125, 9.073, 2.548], [3.177, 11.195, 8.019], [9.24, 7.876, 13.063], [8.407, 8.028, 9.225], [7.771, 13.527, 13.11], [3.172, 6.996, 3.604], [0.999, 6.661, 0.428], [6.89, 13.327, 4.236], [8.536, 5.424, 3.81], [11.819, 8.252, 10.113], [11.416, 9.886, 4.329], [4.629, 8.012, 9.541], [9.545, 5.001, 7.414], [12.243, 5.16, 13.066]]}}, "structure_relaxed_by_dft": {"cubic_cell_side_angstrom": 14.388, "positions_angstrom": {"In": [[13.452, 5.004, 1.324], [8.851, 7.19, 5.962], [12.02, 7.735, 13.714], [9.804, 0.782, 14.036], [13.926, 10.872, 10.949], [3.383, 0.101, 12.111], [10.467, 10.598, 1.948], [10.175, 6.489, 9.804], [2.575, 8.876, 1.414], [3.311, 10.227, 10.597], [0.943, 12.687, 8.279], [6.254, 9.533, 7.678], [14.307, 7.506, 8.966], [13.341, 7.723, 4.088], [10.72, 10.231, 8.681], [8.988, 6.654, 1.348], [8.58, 1.349, 3.555], [6.892, 5.407, 8.454], [1.779, 13.037, 1.472], [13.296, 0.71, 11.102]], "Sb": [[5.801, 1.483, 13.057], [10.493, 3.647, 3.315], [12.875, 10.217, 0.342], [2.524, 4.741, 7.182], [2.213, 3.159, 1.389], [4.282, 9.089, 4.846], [9.579, 3.833, 0.544], [6.485, 10.195, 0.852], [2.629, 12.592, 4.502], [6.499, 5.302, 11.294], [10.293, 13.519, 2.459], [2.249, 6.114, 12.661], [1.375, 1.034, 14.015], [5.701, 13.995, 9.595], [8.833, 10.551, 13.616], [10.944, 13.544, 5.351], [7.05, 2.525, 1.127], [12.647, 4.811, 5.837], [5.918, 5.765, 0.362], [9.813, 12.626, 10.029], [4.125, 11.66, 12.956], [6.747, 2.233, 10.278], [6.006, 3.287, 3.848], [0.414, 2.97, 11.957], [2.255, 1.925, 9.933], [3.715, 1.567, 3.315], [9.522, 2.108, 11.031], [6.357, 2.835, 6.978], [5.129, 12.661, 6.028], [14.371, 3.474, 7.83], [9.481, 9.998, 6.045], [4.473, 14.208, 1.165], [14.026, 1.423, 3.416], [10.842, 2.317, 8.441], [9.288, 4.871, 11.938], [11.669, 11.564, 12.515], [13.439, 12.127, 5.113], [6.582, 8.222, 11.431], [7.884, 13.082, 7.905], [4.353, 7.927, 13.65], [4.313, 0.792, 7.333], [8.735, 1.199, 6.725], [4.008, 3.91, 13.701], [7.065, 13.052, 1.601], [1.703, 10.085, 5.666], [7.469, 11.421, 11.239], [13.42, 13.2, 2.419], [5.648, 6.15, 3.272]], "Se": [[13.553, 10.716, 8.285], [0.909, 13.239, 10.852], [12.322, 13.947, 13.315], [4.172, 10.677, 2.78], [12.143, 1.482, 5.231], [2.085, 7.235, 7.442], [1.79, 11.013, 14.056], [12.687, 2.45, 1.432], [11.7, 6.922, 2.144], [0.558, 9.6, 3.198], [0.121, 5.232, 3.995], [13.602, 5.032, 9.711], [12.19, 0.071, 8.805], [12.596, 7.309, 6.612], [3.504, 4.206, 9.595], [6.181, 6.908, 6.441], [1.123, 8.788, 11.175], [0.958, 14.115, 6.11], [8.282, 9.074, 2.546], [3.198, 11.361, 8.192], [9.333, 7.989, 13.21], [8.422, 8.508, 9.344], [7.555, 13.495, 13.03], [3.184, 7.037, 3.585], [0.992, 6.787, 0.464], [7.023, 13.389, 4.298], [8.588, 5.456, 3.939], [11.981, 8.351, 10.265], [11.565, 10.02, 4.415], [4.661, 8.164, 9.674], [9.55, 5.141, 7.593], [12.4, 5.241, 13.203]]}}, "run_times": ["melt and quench on a learned NEP in LAMMPS, and an anneal on PET-MAD-S 1.6, 6 runs (100 atoms): 718 to 1,054 s each on 4 vCPUs (Intel Xeon).", "r²SCAN+rVV10 relaxation in VASP, 6 runs (100 atoms): 531 to 1,850 s each on 16 vCPUs (AMD EPYC).", "a step, with no result, 4 runs: 90 to 140 s each on 16 vCPUs (AMD EPYC).", "r²SCAN+rVV10 elastic constants in VASP, 6 runs (100 atoms): 503 to 1,345 s each on 16 vCPUs (AMD EPYC, Intel Xeon).", "HSE06 levels in VASP, 4 runs (100 atoms): 192 to 350 s each on 16 vCPUs (AMD EPYC).", "r²SCAN optical spectrum in VASP, 4 runs (100 atoms): 509 to 603 s each on 16 vCPUs (AMD EPYC)."]}